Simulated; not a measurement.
{"formula": "SrRuZn2Ga", "space_group": "P4/mmm", "property": "Mössbauer parameters", "of": {"nucleus": "99Ru"}, "method": {"name": "r²SCAN", "program": "dft", "known_error": "In our tests its isomer shifts missed 11 measured ones by 0.06 mm/s on average, of a range of 1.9."}, "notes": ["The parameters are for atoms at rest. Velocities are for the γ ray of 89.4 keV. The coupling is eQVzz, for the excited level's tabulated quadrupole moment Q of +231 mb (Stone, IAEA, INDC(NDS)-0833, 2021).", "The isomer shift is against Ru metal, from the density at the nucleus by a straight line that is fitted to the measured shifts of 11 sites. Four of those are complex ions, which we calculated in salts of our own choice. We haven't compared this nucleus's calculated couplings with measured ones."], "values": {"sites": {"Ru": {"isomer_shift_mm_per_s": -0.2, "quadrupole_coupling_mm_per_s": null}}}, "structure": {"cell": {"a": 4.825, "c": 4.72}, "sites": [["Sr", "1a", 0, 0, 0], ["Ru", "1d", 0.5, 0.5, 0.5], ["Zn", "2e", 0, 0.5, 0.5], ["Ga", "1c", 0.5, 0.5, 0]], "relaxed_in": "r²SCAN", "starting_structure": "a calculated one from the Alexandria database"}, "ground_state": {"method": "r²SCAN", "program": "dft", "energy_above_hull_meV_per_atom": 10, "magnetic_order": "none"}, "notes_on_the_results": {"notes": ["At Ru the calculation gives a quadrupole coupling eQVzz of 0.00 mm/s, from Vzz = +0.033 along c (towards a neighbouring Ga) and η = 0 (a coarser mesh of k-points changes it by 0.01 mm/s), with Vzz in 10²¹ V/m². The mesh changes the quadrupole coupling by more than its size, so it isn't given as a value.", "By Löwdin's projections, Ru's d orbitals hold 7.90 electrons, and dxy + dx²−y² − (dxz + dyz)/2 − dz² is +0.24, with z along the axis of Vzz. These counts move charge from anions to cations, so they compare only between sites with like neighbours, and to about 0.03 electron. A positive imbalance makes Vzz more positive, but uneven p orbitals, which aren't counted, often outweigh it."]}, "run_times": {"this_property": ["r²SCAN single point with electric field gradients, 2 runs (5 atoms): 17 s (1,694 k-points) and 28 s (3,456 k-points) on 4 vCPUs (AMD EPYC).", "r²SCAN single point (5 atoms, 800 k-points): 11 s on 4 vCPUs (AMD EPYC).", "Together these used 3.7 vCPU-minutes."]}}